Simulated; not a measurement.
{"formula": "MgGaAlSe4", "space_group": "I-4", "property": "piezoelectric response", "method": {"name": "r²SCAN+rVV10, from the Berry phases and stresses of strained cells, the Born charges and the vibrations at Γ, at 0 K, with the response to a field in r²SCAN", "program": "dft", "known_error": "In our tests of r²SCAN on three crystals like wurtzite, d₃₃ was 2 to 20% from the measured one, and a soft crystal's coefficients, or those whose electrons' and atoms' parts largely cancel, can be much further off."}, "notes": ["The coefficients are the independent ones of one domain, in Voigt's notation, with x along a and y in the plane of a and b. e is for a held strain, and d for a free crystal. Both change sign in the inverted crystal.", "The remaining notes are on the crystal's structure and ground state.", "The gap in r²SCAN+rVV10 is typically 20 to 30% too narrow, by our tests."], "caution": "Some of these results are doubtful; see the notes after them.", "values": {"largest_longitudinal_e_C_per_m2": 0.19, "largest_longitudinal_d_pC_per_N": 3.3, "largest_shear_d_pC_per_N": 8.3, "size_of_hydrostatic_d_pC_per_N": 0.0, "largest_longitudinal_g_mV_m_per_N": 45.2, "largest_thickness_coupling_k2_percent": 0.6, "largest_shear_thickness_coupling_k2_percent": 1.5, "largest_clamped_film_e31f_C_per_m2": 0.21, "largest_harvesting_figure_GPa": 0.59, "e_C_per_m2": {"e14": 0.15, "e15": -0.03, "e31": -0.03, "e36": 0.21}, "d_pC_per_N": {"d14": 4.3, "d15": -1.0, "d31": -1.4, "d36": 7.8}, "elastic_constants_GPa": {"C11": 58.8, "C12": 26.0, "C13": 35.1, "C33": 56.5, "C44": 33.6, "C66": 27.0, "C16": 1.6}}, "structure": {"cell": {"a": 5.729, "c": 10.701}, "sites": [["Mg", "2a", 0, 0, 0], ["Ga", "2b", 0, 0, 0.5], ["Al", "2c", 0, 0.5, 0.25], ["Se", "8g", 0.2335, 0.2419, 0.636]], "relaxed_in": "r²SCAN+rVV10", "starting_structure": "a calculated one, made by putting other elements into a structure from the Materials Project or the Crystallography Open Database and relaxing it with the learned potential PET-OMat"}, "ground_state": {"method": "r²SCAN+rVV10", "program": "dft", "energy_above_hull_meV_per_atom": 1, "magnetic_order": "none"}, "notes_on_the_results": {"notes": ["The longitudinal e is largest in size along (x, y, z) = (0.52, 0.63, 0.58), at +0.19 C/m². Of that, −0.53 comes from the electrons with the atoms held, and +0.72 from the atoms' shifts.", "A plate's most nearly longitudinal thickness vibration has a coupling k² of up to 0.6%, with the plate's normal along (x, y, z) = (0.51, 0.66, 0.55). Along it, the static permittivity with the cell held is 8.1, and the stiffness against stretching is 81 GPa. A shear thickness vibration's k² is up to 1.5%, with the normal along (x, y, z) = (−0.08, 0.73, 0.68). Its motion is along (x, y, z) = (0.99, 0.08, 0.08), with an e of 0.18 C/m² in size and a stiffness at zero field of 29.5 GPa. The static permittivity along that normal is 8.2.", "In a film that its substrate holds in the plane, the transverse coefficient e₃₁,f, which is the charge on its faces for a stretch in the plane, is up to 0.21 C/m² in size, with the film's normal along c. With that normal, e₃₁,f is −0.21 C/m² for a stretch along (x, y, z) = (0.76, −0.65, 0.00), against +0.21 for one across that. Of the −0.21, +0.48 comes from the electrons with the atoms held, and −0.69 from the atoms' shifts, to which the vibration at 284 cm⁻¹ (65% Mg and 28% Se, by kinetic energy) gives −0.38. The harvesting figure e₃₁,f²/ε is up to 0.59 GPa, with the normal along c, where the film's relative permittivity is 8.3.", "In size, the largest longitudinal d is 3.3 pC/N, along (x, y, z) = (0.49, 0.65, 0.58). The largest voltage coefficient g of a plate with electrodes on its faces, which is d over the free crystal's permittivity, both along its normal, is 45.2 mV m/N, along (x, y, z) = (0.49, 0.66, 0.57). The largest shear coefficient of any cut is 8.3 pC/N in size, with the field along c, and the shear in the plane normal to the field. The crystal isn't polar, so an equal pressure on all sides gives no polarisation.", "The electrons' and the atoms' parts largely cancel, so e and the figures that follow from it are rough."]}, "run_times": {"this_property": ["r²SCAN+rVV10 finite-difference Γ-point phonons with their ground state (7 atoms, 5×5×5 k-mesh): 41 s on 16 vCPUs (AMD EPYC).", "r²SCAN DFPT permittivity and Born charges with their ground state (7 atoms, 5×5×5 k-mesh, further k-points of its own for the field's response): 15 s on 16 vCPUs (AMD EPYC).", "r²SCAN+rVV10 single point with Berry-phase polarisation, 5 runs (7 atoms, 5×5×5 k-mesh): 10 to 24 s each on 4 vCPUs (AMD EPYC), summing to 81 s.", "Together these used 20 vCPU-minutes."]}}